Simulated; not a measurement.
{"formula": "NaP", "space_group": "P2_12_12_1", "property": "lattice thermal conductivity", "of": {"temperature_K": 600}, "method": {"name": "the phonons' Boltzmann equation with three-phonon, four-phonon and isotope scattering, and wave-like tunnelling between branches, on forces from r²SCAN", "program": "The DFT code, phono3py 4.13 and FourPhonon 1.3, with our own scripts for the force constants", "known_error": "In our tests near 300 K, some in PBEsol, crystals that were too anharmonic for this method or had imaginary modes came out at 0.3 to 4 times the measured value."}, "notes": ["An element's sites are numbered in the order in which the structure lists them.", "Wavevectors q are in the reciprocal axes of the conventional cell.", "The remaining notes are on the crystal's structure and ground state.", "The gap in r²SCAN is typically 20 to 30% too narrow, by our tests."], "caution": "Some of these results are doubtful; see the notes after them.", "structure": {"cell": {"a": 5.605, "b": 6.02, "c": 10.084}, "sites": [["Na", "4a", 0.1149, 0.1125, 0.4185], ["Na", "4a", 0.1557, 0.3349, 0.7843], ["P", "4a", 0.1121, 0.5566, 0.5338], ["P", "4a", 0.1543, 0.1798, 0.1166]], "relaxed_in": "r²SCAN", "starting_structure": "a measured one from the Crystallography Open Database"}, "values": {"conductivity_W_per_m_K": null}, "ground_state": {"method": "r²SCAN", "program": "dft", "energy_above_hull_meV_per_atom": 0, "magnetic_order": "none"}, "notes_on_the_results": {"notes": ["The conductivity isn't settled, since in displacements as large as thermal motion's at 600 K the cubic forces are 36.8% of the harmonic ones, and we trust force constants of the lattice at rest only up to 30%. The fitted force constants give no imaginary phonon.", "Its phonons' widths are on average 10.9% of their frequencies, where we trust this perturbation theory only up to 8%. The solution itself came to 0.69 W/(m K), as a mean over directions. That and the figures below may be far off, and count as no values. In our tests, crystals that were too anharmonic mostly came out at 0.4 to 0.9 times their measured conductivities, but CuI at 4 times. The force constants were fitted to the forces in 86 randomly displaced supercells, with Born charges found by perturbation theory with r²SCAN.", "By direction, the solution came to 0.89 W/(m K) along a, 0.57 along b and 0.60 along c.", "The heat capacity is 1.90 MJ/(m³ K). In displacements as large as classical thermal motion's, the cubic forces are 37% of the harmonic ones. The strongest bonds set that figure, which says little of a loosely held atom. Over all the modes, most of which carry little heat, the phonons' widths are on average 10.9% of their frequencies. Four-phonon collisions make 24% of the scattering of those that carry the heat.", "Half of the heat is carried by phonons below 43 cm⁻¹, and nine tenths below 149, in a spectrum that reaches 402 and whose widest gap runs from 289 to 350. Half is carried by free paths of over 2.5 nm, in modes that hold 0.90% of the heat capacity. Half is carried by phonons that are faster than 2.1 km/s, and half by those that live longer than 1.0 ps. These medians follow whichever modes still carry the heat, so more scattering can raise them.", "By frequency, in steps of 20 cm⁻¹ from zero, the shares of the heat are 9, 38, 14, 12, 8, 5, 2, 3, 3 and 1%, with 5% above 200. By branch, counted from the lowest at each wavevector, the first 6 carry 17, 26, 22, 4, 4 and 3%, and the other 42 together 24%.", "These are the 8 modes with the largest shares of the heat on this mesh of 495 wavevectors, each with its number of equivalent wavevectors, its frequency, speed and lifetime, and their joint share: branch 3 at q = (0, 1/9, 0), ×2, 29 cm⁻¹, 4.6 km/s, 6.8 ps, 4.0%; branch 2 at q = (1/11, 0, 0), ×2, 18 cm⁻¹, 3.3 km/s, 14 ps, 3.5%; branch 3 at q = (1/11, 0, 0), ×2, 29 cm⁻¹, 5.2 km/s, 5.5 ps, 3.5%; branch 2 at q = (0, 0, 1/5), ×2, 22 cm⁻¹, 3.3 km/s, 9.9 ps, 3.3%; branch 2 at q = (1/11, 1/9, 1/5), ×8, 29 cm⁻¹, 2.9 km/s, 4.2 ps, 3.0%; branch 3 at q = (0, 0, 1/5), ×2, 31 cm⁻¹, 4.3 km/s, 4.1 ps, 2.3%; branch 2 at q = (1/11, 1/9, 0), ×4, 23 cm⁻¹, 2.8 km/s, 5.8 ps, 2.0%; branch 1 at q = (0, 1/9, 1/5), ×4, 24 cm⁻¹, 2.5 km/s, 5.6 ps, 1.7%. The modes nearest Γ also stand for the longer waves that the mesh misses, so their shares, and those of the lowest frequencies, depend on the mesh. The four-phonon rates are sampled at random, so the lifetime and share of a mode that is scattered mostly that way can be far off.", "It would be 17% higher without four-phonon scattering, the same with one isotope of each element, and the same by relaxation times, which treat every collision as resisting the flow. Tunnelling between modes gives 51% of it, or 0.35 W/(m K), which is left out of the shares of the heat above. Our own correction for the longest sound waves, which phono3py's mesh samples poorly, gives 7% of the conductivity. In grains of 100 nm, whose walls scatter every phonon, it is 0.66 W/(m K), or 96% as much. That includes 0.35 W/(m K) of tunnelling, which was calculated again with the walls' scattering added to the modes' widths. Of the heat in those grains, tunnelling aside, half is carried below 48 cm⁻¹ and nine tenths below 157, and the lowest three branches carry 62%. With tunnelling, the conductivity within such a grain is 0.85 W/(m K) along a, 0.54 along b and 0.57 along c. Tunnelling isn't calculated again for the mean values without four-phonon scattering and with one isotope of each element, but is held at 0.35 W/(m K).", "By the fitted force constants, the lowest optical mode at Γ is 51 cm⁻¹, moving the atoms mostly along b, with 59% of its kinetic energy on P (31% on P2 and 28% on P1) and 41% on Na (24% on Na1 and 17% on Na2); and the lowest mode of the waves that double the cell, at q = (0, 1/2, 1/2), is 33 cm⁻¹, with 53% of its kinetic energy on Na (39% on Na2 and 14% on Na1) and 47% on P (25% on P2 and 22% on P1). Under 40 cm⁻¹ the fit can be off by tens of cm⁻¹, and can hide a weak instability. A mode can be low because its atoms are heavy, so these shares needn't show which atom is held most loosely.", "At 600 K its phonons are strongly damped. Heat then also shifts their frequencies, which is left out, and can change the value by a third or more.", "A separate calculation of its harmonic spectrum, by frozen waves, found no imaginary mode at its own wavevectors."]}, "run_times": {"this_property": ["Drawing of randomly displaced supercells: 1 s on 4 vCPUs (AMD EPYC).", "r²SCAN single point, 90 runs: from 5 s (48 atoms, 6 k-points) to 19 s (80 atoms, 2×2×2 k-mesh) on 16 vCPUs (AMD EPYC), summing to 17 min.", "r²SCAN DFPT permittivity and Born charges with their ground state (16 atoms, 64 k-points, further k-points of its own for the field's response): 32 s on 16 vCPUs (AMD EPYC).", "phono3py and FourPhonon, phonon Boltzmann transport with three-phonon scattering and randomly sampled four-phonon processes, after a fit of force constants to given forces (16 atoms, 495 three-phonon q-points): 5.2 min on 16 vCPUs (AMD EPYC).", "Together these used 6.1 vCPU-hours."]}}